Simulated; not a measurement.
{"formula": "CaNi2(PO4)2", "space_group": "C2/c", "property": "electric field gradients and quadrupole couplings", "method": {"name": "r²SCAN+U (U = 2.4 eV on Ni)", "program": "our DFT code", "known_error": "In our tests on 74 crystals, none a known magnet or with a U, 83 quadrupole couplings lay typically 10% from the measured ones, but small ones can be far off, and in four salts with nearly degenerate d orbitals Fe's Mössbauer splittings were mostly 1.6 to 3 times too large."}, "notes": ["The gradients are for atoms at rest. Vzz is the tensor's principal value of largest size. A coupling is the size of eQVzz/h, for the isotope's tabulated quadrupole moment Q (Stone, IAEA, INDC(NDS)-0833, 2021). A site's number counts its element's sites in the structure's order.", "The gradients are those of the magnetic state, whose order, uneven filling of the orbitals or slight distortion can give a site a gradient or an asymmetry that the structure's symmetry forbids. Where it makes a site's atoms differ, the largest is given. An NQR line leaves out the hyperfine field of that order, which would split it.", "The remaining notes are on the crystal's structure and ground state.", "In our tests on oxides of divalent Mn or Ni, the gap in r²SCAN with a U was mostly too narrow, by up to 1.8 eV.", "r²SCAN+U can choose the wrong magnetic order, or give one to a crystal that really has none."], "caution": "Some of these results are doubtful; see the notes after them.", "values": {"sites": {"Ca": {"Vzz_1e21_V_per_m2": 2.13, "asymmetry": 0.81, "isotope": "43Ca", "quadrupole_coupling_size_MHz": 2.1, "highest_NQR_line_MHz": 0.419}, "Ni1": {"Vzz_1e21_V_per_m2": 14.8, "asymmetry": 0.26, "isotope": "61Ni", "quadrupole_coupling_size_MHz": 57.9, "highest_NQR_line_MHz": 29.3}, "Ni2": {"Vzz_1e21_V_per_m2": -4.65, "asymmetry": 0.53, "isotope": "61Ni", "quadrupole_coupling_size_MHz": 18.2, "highest_NQR_line_MHz": 9.54}, "Ni3": {"Vzz_1e21_V_per_m2": 8.96, "asymmetry": 0.6, "isotope": "61Ni", "quadrupole_coupling_size_MHz": 35.1, "highest_NQR_line_MHz": 18.6}, "P1": {"Vzz_1e21_V_per_m2": -1.44, "asymmetry": 0.31}, "P2": {"Vzz_1e21_V_per_m2": -2.26, "asymmetry": 0.73}, "O1": {"Vzz_1e21_V_per_m2": 8.25, "asymmetry": 0.48, "Vzz_axis": "towards a neighbouring P", "isotope": "17O", "quadrupole_coupling_size_MHz": 5.11, "highest_NQR_line_MHz": 1.47}, "O2": {"Vzz_1e21_V_per_m2": 9.27, "asymmetry": 0.29, "Vzz_axis": "towards a neighbouring P", "isotope": "17O", "quadrupole_coupling_size_MHz": 5.74, "highest_NQR_line_MHz": 1.69}, "O3": {"Vzz_1e21_V_per_m2": 7.58, "asymmetry": 0.86, "Vzz_axis": "towards a neighbouring P", "isotope": "17O", "quadrupole_coupling_size_MHz": 4.69, "highest_NQR_line_MHz": 1.27}, "O4": {"Vzz_1e21_V_per_m2": 9.87, "asymmetry": 0.07, "Vzz_axis": "towards a neighbouring P", "isotope": "17O", "quadrupole_coupling_size_MHz": 6.11, "highest_NQR_line_MHz": 1.83}, "O5": {"Vzz_1e21_V_per_m2": 8.61, "asymmetry": 0.89, "Vzz_axis": "towards a neighbouring P", "isotope": "17O", "quadrupole_coupling_size_MHz": 5.33, "highest_NQR_line_MHz": 1.44}, "O6": {"Vzz_1e21_V_per_m2": 8.0, "asymmetry": 0.25, "Vzz_axis": "towards a neighbouring P", "isotope": "17O", "quadrupole_coupling_size_MHz": 4.95, "highest_NQR_line_MHz": 1.47}, "O7": {"Vzz_1e21_V_per_m2": 8.82, "asymmetry": 0.82, "Vzz_axis": "towards a neighbouring P", "isotope": "17O", "quadrupole_coupling_size_MHz": 5.46, "highest_NQR_line_MHz": 1.49}, "O8": {"Vzz_1e21_V_per_m2": 8.32, "asymmetry": 0.55, "Vzz_axis": "towards a neighbouring P", "isotope": "17O", "quadrupole_coupling_size_MHz": 5.15, "highest_NQR_line_MHz": 1.47}}}, "structure": {"cell": {"a": 16.704, "b": 4.939, "c": 16.78, "beta": 117.89}, "sites": [["Ca", "8f", 0.1561, 0.1635, 0.1439], ["Ni", "4c", 0.25, 0.25, 0], ["Ni", "4e", 0, 0.1386, 0.25], ["Ni", "8f", 0.0955, 0.205, 0.4603], ["P", "8f", 0.0144, 0.2927, 0.6117], ["P", "8f", 0.217, 0.223, 0.3688], ["O", "8f", 0.0219, 0.3975, 0.1293], ["O", "8f", 0.0537, 0.1248, 0.6982], ["O", "8f", 0.0861, 0.2177, 0.9515], ["O", "8f", 0.0726, 0.2212, 0.5654], ["O", "8f", 0.119, 0.2389, 0.3545], ["O", "8f", 0.2253, 0.3222, 0.2877], ["O", "8f", 0.2237, 0.0873, 0.5505], ["O", "8f", 0.2465, 0.4344, 0.1038]], "relaxed_in": "r²SCAN+U (U = 2.4 eV on Ni)", "starting_structure": "a calculated one from the Materials Project"}, "ground_state": {"method": "r²SCAN+U", "program": "our DFT code", "energy_above_hull_meV_per_atom": 12, "magnetic_order": "antiferromagnetic"}, "notes_on_the_results": {"notes": ["By Löwdin's projections, O2's p orbital along the axis of Vzz holds 1.57 electrons, and the two across it 1.79 each on average; O4's p orbital along the axis of Vzz holds 1.58 electrons, and the two across it 1.80 each on average; O7's p orbital along the axis of Vzz holds 1.58 electrons, and the two across it 1.80 each on average. These counts move charge from anions to cations, so they compare only between sites with like neighbours, and to about 0.03 electron. In our tests such counts followed large changes of a gradient, but not always those of about 10%.", "The gradient at Ni1, Ni2 and Ni3 is less sure than the known error says. In our repeats of gradients over 0.3 × 10²¹ V/m² that passed our other checks, our DFT code's and VASP's sizes differed by over a quarter at 17 of 48 sites of Ni and 12 of 44 of Ir, against 4% of all others.", "Where the asymmetry is near 1, Vzz's sign and axis say little.", "The remaining notes are on the crystal's structure and ground state.", "The electrons with a U may settle in several states, and this is the lowest that a search found in this cell."]}, "run_times": {"this_property": ["Our DFT code, r²SCAN+U single point with electric field gradients (104 atoms, 60 k-points, spin-polarised): 12 min on 32 vCPUs (AMD EPYC).", "Our DFT code, r²SCAN+U single point (104 atoms, 60 k-points, spin-polarised): 15 min on 32 vCPUs (AMD EPYC).", "Together these used 14 vCPU-hours."]}}